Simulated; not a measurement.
{"formula": "CoAs", "space_group": "P6_3/mmc", "property": "phonon-limited electrical resistivity", "method": {"name": "An attempt at harmonic phonons and their coupling to each spin's electrons by linear response in PBEsol, without spin–orbit coupling", "program": "dft", "known_error": "It leaves out magnons and disorder of the spins, and in our tests it gave 0.24 to 0.79 times the measured resistivities of seven magnets that are ordered at 300 K, and Fe's current a polarisation of 21%, against 77% measured in a film (arXiv:2412.20531)."}, "notes": ["It's in PBEsol since we don't run r²SCAN's linear response on magnets.", "The remaining notes are on the crystal's structure and ground state.", "r²SCAN puts the magnetic metals Cr, Fe and Co too low in energy beside many of their compounds, so one that has been made can seem unstable, most of all where that element is among its competing phases."], "caution": "The crystal's structure or ground state is in some doubt; see the notes after the results.", "values": {"resistivity_300K_microohm_cm": null}, "structure": {"cell": {"a": 3.541, "c": 4.989}, "sites": [["Co", "2a", 0, 0, 0], ["As", "2c", "1/3", "2/3", 0.25]], "relaxed_in": "r²SCAN", "starting_structure": "a calculated one from the Materials Project"}, "ground_state": {"method": "r²SCAN", "program": "dft", "energy_above_hull_meV_per_atom": 43, "magnetic_order": "antiferromagnetic"}, "notes_on_the_results": {"notes": ["No value is given. PBEsol loses its moments, so the response would be of another state than the ground state's. Either state may be the real one.", "The remaining notes are on the crystal's structure and ground state.", "Another structure of this formula, a measured one (COD 9007662) in space group Pnma, lies 26 meV per atom below the crystal.", "DFT often gives a metal weak moments that the real one lacks, so this one's may not be real.", "In its magnetic order, a distortion strains the crystal by up to 0.2%, which is averaged out in the structure that is given."]}, "run_times": {"this_property": ["PBEsol single point, 3 runs (8 atoms): from 4 s (90 k-points, spin-polarised) to 26 s (840 k-points, spin-polarised) on 4 vCPUs, summing to 53 s.", "PBEsol relaxation (8 atoms, 360 k-points, 6 steps): 34 s on 4 vCPUs (Intel Xeon).", "Together these used 5.8 vCPU-minutes."]}}